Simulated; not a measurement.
{"formula": "Sr2Cu2Sn", "space_group": "C2/c", "property": "electric field gradients and quadrupole couplings", "method": {"name": "r²SCAN", "program": "dft", "known_error": "In our tests on 74 crystals, 83 quadrupole couplings of various elements lay typically 10% from the measured ones, and within 25% four times in five, though small ones can be far off."}, "notes": ["The gradients are for atoms at rest. Vzz is the tensor's principal value of largest size. A coupling is the size of eQVzz/h, for the isotope's tabulated quadrupole moment Q (Stone, IAEA, INDC(NDS)-0833, 2021).", "Spin–orbit coupling is left out, which can move the gradients at and beside Sn. In our tests it moved some heavy elements' by next to nothing, and Bi's in Bi₂Se₃ by over half."], "caution": "Some of these results are doubtful; see the notes after them.", "values": {"sites": {"Sr": {"Vzz_1e21_V_per_m2": 3.95, "asymmetry": 0.49, "isotope": "87Sr", "quadrupole_coupling_size_MHz": 29.1, "highest_NQR_line_MHz": 4.76}, "Cu": {"Vzz_1e21_V_per_m2": 8.27, "asymmetry": 0.13, "Vzz_axis": "at 89° to its shortest bond (to Cu)", "isotope": "63Cu", "quadrupole_coupling_size_MHz": 44.0, "highest_NQR_line_MHz": 22.1}, "Sn": {"Vzz_1e21_V_per_m2": 3.31, "asymmetry": 0.14}}}, "structure": {"cell": {"a": 10.222, "b": 5.92, "c": 8.477, "beta": 104.07}, "sites": [["Sr", "8f", 0.149, 0.1438, 0.1493], ["Cu", "8f", 0.1433, 0.3581, 0.4971], ["Sn", "4e", 0, 0.6425, 0.25]], "relaxed_in": "r²SCAN", "starting_structure": "a calculated one from the Alexandria database"}, "ground_state": {"method": "r²SCAN", "program": "dft", "energy_above_hull_meV_per_atom": 123, "magnetic_order": "none"}, "notes_on_the_results": {"notes": ["Among the atoms of Cu, Vzz lies along 2 different directions.", "By Löwdin's projections, Cu's d orbitals hold 9.78 electrons, and dxy + dx²−y² − (dxz + dyz)/2 − dz² is +0.01, with z along the axis of Vzz. These counts move charge from anions to cations, so they compare only between sites with like neighbours, and to about 0.03 electron. A positive imbalance makes Vzz more positive, but uneven p orbitals, which aren't counted, often outweigh it.", "At Sr and Sn, a coarser mesh of k-points may change the gradient by up to a quarter, or by 0.04 × 10²¹ V/m² where it is small."]}, "run_times": {"this_property": ["r²SCAN single point with electric field gradients, 2 runs (10 atoms): 19 s (784 k-points) and 51 s (1,680 k-points) on 16 vCPUs.", "r²SCAN single point (10 atoms, 405 k-points): 26 s on 16 vCPUs (Intel Xeon).", "Together these used 26 vCPU-minutes."]}}